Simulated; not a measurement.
{"material": "amorphous Zr₆₇Ti₂₁Hf₁₂ oxide", "family": "optical oxide films and glasses", "design": {"base": "Zr", "second": "Ti", "second_percent": 21, "third": "Hf", "third_percent": 12, "fourth": null, "fourth_percent": 0}, "nominal_atomic_percent": {"Hf": 4.0, "O": 66.67, "Ti": 7.0, "Zr": 22.33}, "method": "One cell of this glass, which learned potentials quenched from the melt and DFT then relaxed. One cell's values scatter about the glass's. Springs kept the hot anions from pairing. So fast a quench leaves more disorder than a real glass has, and the composition may really crystallise or unmix. VASP then calculated the cells in r²SCAN+rVV10 at one k-point, without spin. A cell counts as relaxed if no force is over 0.15 eV/Å. A learned potential proposes how the ions follow a strain or a field, and directions in which it slides are pinned. That can leave one cell's modulus a fifth too high. The moduli are Voigt's averages, an upper bound. Neighbours are counted within 1.32 times the cation's usual distance to its three nearest anions, and their means are over the cations. The mean bond length averages each kind of bond's median. The formation energy is from the elements' crystals and molecules, whose runs had their own cutoff and k-meshes, with no correction. The electrons' responses are plain r²SCAN's. The spectrum is of independent electrons on a finer mesh, with the empty bands raised by HSE06's shift. Tauc's line is fitted where α is 30,000 to 200,000 per cm, and no gap is given where it ends well below the cells' lowest transitions. The index is at 633 nm, from ε∞ in a finite field, with that spectrum's dispersion.", "check_against_measurements": {"summary": "Against measurements on dense films and bulk glasses of oxides and oxynitrides, this method's mean error, and its root-mean-square error in a change, were: density 1% low and 5% (45 cases); Young's modulus 18% low and 21% (29 cases); index 1% high and 3% (34 cases); dielectric constant κ 3% low and 37% (76 cases); Tauc gap 13% low and 23% (31 cases, and 1 with no value). Over amorphous materials of all sorts, they were 1% high and 2% for 50 bond lengths, and 1% high and 13% for 53 coordination numbers. No formation energy or thermal conductivity was compared.", "properties": {"density": {"bar": "met", "least_change_taken_as_resolved": "12%"}, "Young's modulus": {"bar": "missed, with an error in a change of 21% (23% among films), against a bar of 11% and 64% for predicting no change", "least_change_taken_as_resolved": "26%"}, "refractive index": {"bar": "missed, with an error in a change of 4.1% among films, against a bar of 3.5% and 19% for predicting no change", "least_change_taken_as_resolved": "7%"}, "dielectric constant κ": {"bar": "missed, with an error in a change of 37% (45% among films), against a bar of 15% and 90% for predicting no change", "least_change_taken_as_resolved": "57%"}, "Tauc gap": {"bar": "missed, with an error in a change of 23%, against a bar of 9% and 39% for predicting no change", "least_change_taken_as_resolved": "26%"}, "mean bond length": {"bar": "missed, with an error in a change of 2.7% among films, against a bar of 2% and 22% for predicting no change", "least_change_taken_as_resolved": "4%"}, "mean coordination number": {"bar": "missed, with an error in a change of 13% (15% among films), against a bar of 10% and 69% for predicting no change", "least_change_taken_as_resolved": "17%"}}}, "known_limit": "In the comparison with measurements, five of nine films with much La or Zr had a calculated κ of 1.6 to 1.8 times the measured one, though two of LaLuO₃ had a third too little. So a rise in κ that comes from adding either may not be real.", "atoms_in_the_cell": {"Hf": 4, "O": 66, "Ti": 7, "Zr": 22}, "density_g_per_cm3": 5.892, "youngs_modulus_gpa": 149.372, "mean_coordination": 6.576, "mean_bond_length_angstrom": 2.108, "formation_energy_ev_per_atom": -3.626, "bulk_modulus_gpa": 142.295, "shear_modulus_gpa": 56.365, "failures": [], "structure_from_the_learned_potential": {"cubic_cell_side_angstrom": 10.509, "positions_angstrom": {"Hf": [[7.466, 0.047, 1.831], [10.053, 0.094, 3.92], [2.247, 9.68, 5.665], [4.932, 6.183, 0.725]], "O": [[3.867, 9.068, 4.584], [3.193, 1.851, 0.158], [6.104, 10.312, 5.144], [9.624, 1.563, 0.448], [6.054, 4.371, 7.677], [0.627, 0.756, 8.87], [7.77, 8.94, 6.937], [3.889, 5.888, 7.621], [3.91, 9.542, 10.087], [9.087, 6.652, 2.209], [9.59, 8.665, 9.079], [3.783, 4.458, 10.096], [9.305, 4.528, 8.207], [6.281, 6.684, 2.248], [9.764, 4.426, 0.453], [1.068, 5.974, 1.714], [5.96, 9.609, 2.678], [6.292, 1.269, 7.165], [1.312, 6.335, 4.208], [3.936, 2.172, 2.56], [3.643, 9.976, 7.413], [5.654, 7.251, 9.608], [3.886, 3.86, 6.096], [8.399, 1.329, 3.176], [1.563, 3.487, 1.589], [8.226, 6.621, 10.077], [10.29, 3.95, 3.683], [9.294, 8.561, 4.43], [6.195, 4.63, 0.181], [1.555, 0.095, 0.554], [6.094, 9.806, 8.683], [0.917, 0.828, 5.445], [5.221, 8.006, 6.966], [10.026, 6.91, 6.851], [7.84, 3.868, 2.416], [5.773, 2.17, 4.156], [8.77, 0.953, 8.268], [8.892, 5.913, 4.909], [7.437, 6.488, 7.512], [8.31, 3.329, 5.797], [1.273, 4.533, 6.401], [2.488, 3.795, 4.189], [3.288, 1.027, 5.176], [7.878, 9.931, 10.448], [0.568, 8.283, 1.079], [3.125, 6.872, 10.297], [7.885, 2.958, 9.488], [2.273, 7.713, 6.797], [4.238, 6.242, 4.739], [1.171, 9.225, 3.921], [6.383, 1.466, 0.888], [8.927, 0.51, 5.583], [6.249, 4.752, 4.722], [0.496, 9.447, 6.907], [2.897, 2.084, 7.743], [9.377, 9.75, 2.093], [0.078, 2.47, 7.023], [4.487, 4.614, 2.137], [6.778, 7.28, 4.886], [0.609, 1.422, 2.777], [1.83, 8.83, 9.14], [3.167, 10.346, 2.321], [5.211, 2.35, 9.273], [1.266, 3.607, 9.253], [3.884, 7.555, 2.074], [0.545, 6.399, 9.518]], "Ti": [[8.513, 7.667, 5.82], [9.775, 6.262, 0.461], [10.122, 0.586, 7.058], [2.258, 1.423, 1.782], [5.593, 9.897, 6.843], [1.294, 4.641, 3.087], [0.469, 7.866, 8.144]], "Zr": [[5.195, 7.845, 3.623], [0.17, 7.624, 3.068], [9.97, 2.723, 9.117], [7.622, 5.566, 3.348], [9.727, 4.632, 6.283], [6.926, 1.165, 9.224], [4.91, 2.951, 0.767], [5.765, 6.0, 6.381], [7.447, 4.89, 9.095], [4.58, 3.827, 4.006], [7.282, 1.725, 5.457], [7.424, 8.237, 8.853], [10.13, 10.015, 0.068], [2.577, 5.952, 5.852], [2.659, 0.496, 9.161], [4.572, 0.462, 3.741], [9.517, 2.873, 2.052], [3.804, 7.967, 8.531], [2.647, 8.728, 0.907], [4.185, 3.7, 8.161], [1.822, 4.968, 10.485], [2.005, 2.562, 5.996]]}}, "structure_relaxed_by_dft": {"cubic_cell_side_angstrom": 10.504, "positions_angstrom": {"Hf": [[7.469, 0.065, 1.829], [10.039, 0.087, 3.925], [2.248, 9.663, 5.655], [4.917, 6.172, 0.723]], "O": [[3.88, 9.064, 4.594], [3.169, 1.854, 0.169], [6.096, 10.316, 5.145], [9.623, 1.57, 0.445], [6.044, 4.376, 7.692], [0.627, 0.747, 8.852], [7.807, 8.939, 6.937], [3.887, 5.89, 7.623], [3.901, 9.541, 10.094], [9.082, 6.65, 2.213], [9.584, 8.653, 9.057], [3.761, 4.46, 10.102], [9.299, 4.525, 8.191], [6.276, 6.657, 2.25], [9.781, 4.479, 0.444], [1.103, 5.989, 1.74], [5.972, 9.618, 2.689], [6.287, 1.274, 7.155], [1.313, 6.323, 4.235], [3.916, 2.171, 2.562], [3.628, 9.977, 7.412], [5.652, 7.244, 9.608], [3.893, 3.876, 6.093], [8.406, 1.335, 3.194], [1.49, 3.476, 1.595], [8.22, 6.635, 10.077], [10.295, 3.961, 3.704], [9.306, 8.565, 4.435], [6.178, 4.619, 0.17], [1.537, 0.084, 0.555], [6.074, 9.807, 8.671], [0.914, 0.804, 5.449], [5.249, 8.01, 6.985], [10.035, 6.896, 6.84], [7.869, 3.866, 2.384], [5.776, 2.168, 4.133], [8.764, 0.945, 8.272], [8.9, 5.918, 4.893], [7.448, 6.484, 7.5], [8.303, 3.33, 5.793], [1.28, 4.52, 6.399], [2.48, 3.757, 4.191], [3.283, 1.017, 5.169], [7.87, 9.93, 10.44], [0.525, 8.249, 1.052], [3.117, 6.874, 10.287], [7.881, 2.963, 9.488], [2.287, 7.72, 6.801], [4.233, 6.243, 4.736], [1.181, 9.21, 3.903], [6.389, 1.482, 0.893], [8.922, 0.503, 5.591], [6.249, 4.749, 4.719], [0.49, 9.424, 6.886], [2.893, 2.089, 7.737], [9.373, 9.759, 2.088], [0.069, 2.459, 7.008], [4.471, 4.611, 2.135], [6.786, 7.286, 4.888], [0.62, 1.409, 2.792], [1.819, 8.833, 9.138], [3.162, 10.328, 2.313], [5.189, 2.333, 9.27], [1.261, 3.592, 9.245], [3.89, 7.558, 2.066], [0.562, 6.399, 9.493]], "Ti": [[8.516, 7.665, 5.818], [9.771, 6.316, 0.462], [10.12, 0.564, 7.061], [2.249, 1.402, 1.786], [5.554, 9.92, 6.833], [1.309, 4.638, 3.103], [0.481, 7.852, 8.137]], "Zr": [[5.203, 7.836, 3.615], [0.179, 7.604, 3.088], [9.955, 2.718, 9.091], [7.624, 5.543, 3.342], [9.728, 4.634, 6.265], [6.918, 1.176, 9.217], [4.904, 2.944, 0.768], [5.766, 5.996, 6.382], [7.454, 4.904, 9.099], [4.573, 3.821, 4.009], [7.29, 1.722, 5.435], [7.411, 8.249, 8.838], [10.114, 10.003, 0.052], [2.586, 5.944, 5.871], [2.656, 0.503, 9.161], [4.567, 0.462, 3.728], [9.558, 2.882, 2.04], [3.814, 7.961, 8.534], [2.628, 8.711, 0.901], [4.175, 3.708, 8.167], [1.787, 4.965, 10.481], [1.999, 2.548, 5.992]]}}, "run_times": ["melt and quench on the learned potential PET-MAD-S 1.6 (with VASP's single points, to correct its pressure), 6 runs (99 to 102 atoms): 3,652 to 10,370 s each on 4 vCPUs (AMD EPYC, Intel Xeon).", "r²SCAN+rVV10 relaxation in VASP, 6 runs (99 to 102 atoms): 322 to 506 s each on 16 vCPUs (AMD EPYC, Intel Xeon).", "r²SCAN response to a field in VASP, 4 runs (99 to 102 atoms): 1,160 to 2,588 s each on 16 vCPUs (AMD EPYC, Intel Xeon).", "r²SCAN+rVV10 force constants in VASP, 4 runs (99 to 102 atoms): 667 to 1,468 s each on 16 vCPUs (AMD EPYC, Intel Xeon).", "r²SCAN+rVV10 elastic constants in VASP, 6 runs (99 to 102 atoms): 900 to 2,847 s each on 16 vCPUs (AMD EPYC).", "HSE06 levels in VASP, 4 runs (99 to 102 atoms): 188 to 231 s each on 16 vCPUs (AMD EPYC, Intel Xeon).", "r²SCAN optical spectrum in VASP, 4 runs (99 to 102 atoms): 529 to 945 s each on 16 vCPUs (AMD EPYC, Intel Xeon)."]}